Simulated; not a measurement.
{"formula": "Ag3Zn7Al", "space_group": "P3m1", "property": "relaxed structure and formation energy", "method": {"name": "r²SCAN", "program": "dft", "known_error": "On alloys and other crystals with few anions or none in our tests, it missed measured formation enthalpies by 0.05 eV per atom and volumes by 1.5% on average. Its competing phases and elements may have used any of our builds. Put on one zero, their energies agreed within 0.13 meV per atom in nine of ten, but about one magnetic run in fifty ended in another state."}, "notes": ["A learned potential took the relaxation's first steps, and DFT finished it. No distortion of lower symmetry was looked for, except any that an order of spins or orbitals brings, so the crystal may be unstable against one.", "The hull is built from a list of measured and predicted phases of these elements, in the same method. Most of those were relaxed by a learned potential and then loosely by DFT, which in a few left the potential's cell as it was.", "In our tests the cohesive energies of 22 transition metals missed by 0.4 eV per atom on average, and a compound carries its elements' errors in proportion.", "The states at the Fermi level are averaged over about 0.1 eV.", "A label such as Zn1 counts that element's sites, in the structure's order.", "The formation energy is relative to fcc Ag, hcp Zn and fcc Al.", "Our list of phases has no other structure of this formula, so none was compared."], "values": {"formation_energy_eV_per_atom": 0.044, "energy_above_hull_meV_per_atom": 84, "cohesive_energy_eV_per_atom": 2.0, "band_gap_eV": 0.0, "states_at_fermi_level_per_eV_per_atom": 0.26, "unenhanced_sommerfeld_coefficient_mJ_per_K2_per_mol_of_atoms": 0.62, "density_g_per_cm3": 7.63, "volume_Å3_per_atom": 16.0, "magnetic_order": "none", "dimensions_of_bonding": 3, "is_polar": true, "nearest_neighbours_Å": {"Zn–Zn": 2.71, "Ag–Al": 2.72}, "neighbours": {"Ag": "1 Al at 2.72 Å, 5 Zn (3 at 2.74 and 2 at 2.76 Å) and 4 Ag at 2.76 Å", "Zn1": "9 Zn (3 at 2.73 and 6 at 2.76 Å) and 3 Ag at 2.74 Å [cuboctahedron]", "Zn2": "8 Zn at 2.71 to 2.80 Å, 2 Ag at 2.74 Å and 1 Al at 2.77 Å", "Zn3": "7 Zn (2 at 2.71, 3 at 2.73 and 2 at 2.79 Å), 2 Ag at 2.76 Å and 2 Al at 2.76 Å", "Al": "3 Ag at 2.72 Å and 9 Zn (6 at 2.76 and 3 at 2.77 Å) [cuboctahedron]"}, "lowest_mixture_of_other_formulas": [{"formula": "AgZn2", "space_group": "Fd-3m", "share_of_atoms": 0.727, "formation_energy_eV_per_atom": -0.048, "structure_is_by_analogy": true}, {"formula": "AgZn5", "space_group": "P-62m", "share_of_atoms": 0.182, "formation_energy_eV_per_atom": -0.032, "structure_is_from": "OQMD"}, {"formula": "Al", "share_of_atoms": 0.091}], "energy_above_that_mixture_meV_per_atom": 84}, "structure": {"cell": {"a": 5.521, "c": 6.668}, "sites": [["Ag", "3d", 0.1666, 0.8334, 0], ["Zn", "1a", 0, 0, 0.3335], ["Zn", "3d", 0.5025, 0.4975, 0.333], ["Zn", "3d", 0.8315, 0.1685, 0.6638], ["Al", "1b", "1/3", "2/3", 0.6697]], "relaxed_in": "r²SCAN", "before_relaxation": {"source": "a calculated one from the Alexandria database", "space_group": "P3m1", "cell": {"a": 5.603, "c": 6.796}, "sites": [["Ag", "3d", 0.1666, 0.8334, 0], ["Zn", "1a", 0, 0, 0.3341], ["Zn", "3d", 0.5016, 0.4984, 0.3318], ["Zn", "3d", 0.8317, 0.1683, 0.6671], ["Al", "1b", "1/3", "2/3", 0.6709]]}}, "notes_on_the_results": {"notes": ["No lower state came from starting with parallel spins."]}, "run_times": {"relaxation_and_ground_state": ["The learned potential PET-MAD, first guess at the structure, which DFT may not use (11 atoms): 18 s on 4 vCPUs (Intel Xeon).", "r²SCAN single point, 5 runs (11 atoms): from 9 s (243 k-points, light settings) to 20 s (486 k-points) on 4 vCPUs (AMD EPYC), summing to 78 s.", "r²SCAN relaxation, 2 runs (11 atoms, 5 steps): 12 s (288 k-points) and 12 s (486 k-points) on 16 vCPUs (AMD EPYC).", "r²SCAN single point with band energies (11 atoms, 288 k-points, bands at 131 k-points): 9 s on 16 vCPUs (AMD EPYC).", "Together these used 15 vCPU-minutes."]}}